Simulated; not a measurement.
{"formula": "FeNi9Cu2", "space_group": "P4/mmm", "property": "magnetic ground state among collinear orders", "method": {"name": "r²SCAN", "program": "dft", "known_error": "On metals of V to Ni other than oxides and halides in our tests, it told rightly whether a magnet has a net moment or is an antiferromagnet in 82 of 96, made strong magnets' net moments 14% too large on average, and gave moments to 13 of 22 that have no magnetic order. Its competing phases and elements may have used any of our builds. Put on one zero, their energies agreed within 0.13 meV per atom in nine of ten, but about one magnetic run in fifty ended in another state."}, "notes": ["The moments are spins alone, and a site's is that within a sphere whose radius is about 0.4 of its atom's shortest bond.", "A label such as Ni1 counts that element's sites, in the structure's order.", "Moments that are too large can reverse the polarisation's sign, as they do in iron.", "r²SCAN puts the magnetic metals Cr, Fe and Co too low in energy beside many of their compounds, so one that has been made can seem unstable, most of all where that element is among its competing phases.", "In our tests r²SCAN made most magnetic metals' net moments too large, a few by over half. A weak moment can be several times too large, and even a large one may not be real."], "caution": "Some of these results are doubtful; see the notes after them.", "values": {"magnetic_order": "ferromagnetic", "kind_of_order_is_decided_in_this_method": true, "net_moment_μB_per_formula_unit": 8.83, "magnetisation_T": 0.8, "site_moments_μB": {"Fe": 3.14, "Ni1": 0.78, "Ni2": 0.6, "Ni3": 0.66, "Ni4": 0.74}, "spin_polarisation_at_fermi_level_percent": -56, "list_of_orders": [{"order": "parallel spins", "energy_meV_per_magnetic_atom": 0}, {"order": "spins opposed in none of the Fe–Fe pairs at 3.51 Å, none at 4.96 Å and half at 10.47 Å", "energy_meV_per_magnetic_atom": 5.8}, {"order": "spins opposed in none of the Fe–Fe pairs at 3.51 Å, none at 4.96 Å and all at 10.47 Å", "energy_meV_per_magnetic_atom": 13.4}, {"order": "parallel spins on Fe with Ni2 opposed", "energy_meV_per_magnetic_atom": 36}, {"order": "spins opposed in all of the Fe–Fe pairs at 3.51 Å, none at 4.96 Å and none at 10.47 Å", "energy_meV_per_magnetic_atom": 60}]}, "structure": {"cell": {"a": 3.506, "c": 10.489}, "sites": [["Fe", "1a", 0, 0, 0], ["Ni", "1c", 0.5, 0.5, 0], ["Ni", "2e", 0, 0.5, 0.5], ["Ni", "2h", 0.5, 0.5, 0.333], ["Ni", "4i", 0, 0.5, 0.1658], ["Cu", "2g", 0, 0, 0.3342]], "relaxed_in": "r²SCAN", "starting_structure": "a calculated one from the Alexandria database"}, "ground_state": {"method": "r²SCAN", "program": "dft", "energy_above_hull_meV_per_atom": 36}, "notes_on_the_results": {"notes": ["By their coarse meshes of k-points, the list's energies can be several meV off.", "The polarisation is averaged over about 0.1 eV, and is negative since it favours the minority spin.", "This is the lowest state found from ten collinear starts. The list's distances and energies, per Fe or Ni atom, are from rougher runs with fewer k-points, on the structure relaxed from parallel spins. With the two compared states relaxed and with the full k-points, the best other state of short period (spins opposed in none of the pairs at 3.51 Å, none at 4.96 Å and all at 10.47 Å) lies 10.8 meV per Fe or Ni atom higher. An order that turns over less often, as with two layers up and two down, or unevenly, as with one spin in four, lies closer to parallel spins, at +4.6 meV per Fe or Ni atom with the full k-points, but isn't counted as the best other state. The list leaves out further states, from +48 up."]}}